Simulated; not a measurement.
{"formula": "Rb2ZnP2Se6", "space_group": "P-1", "property": "band gap", "method": {"name": "HSE06, without phonons or spin–orbit coupling, but for the values that name the coupling", "program": "dft", "known_error": "In our tests on 150 semiconductors to which it gave 1 to 4 eV, HSE06 missed the measured gap by 0.3 eV on average, and was up to about 1 eV too narrow in ionic ones."}, "structure": {"cell": {"a": 7.59, "b": 7.443, "c": 12.711, "alpha": 105.68, "beta": 96.37, "gamma": 111.12}, "sites": [["Rb", "2i", 0.0888, 0.2364, 0.4076], ["Rb", "2i", 0.2035, 0.401, 0.1043], ["Zn", "2i", 0.4478, 0.0215, 0.7501], ["P", "2i", 0.3449, 0.8793, 0.9704], ["P", "2i", 0.4138, 0.829, 0.4592], ["Se", "2i", 0.1247, 0.7453, 0.3662], ["Se", "2i", 0.2074, 0.0103, 0.8663], ["Se", "2i", 0.2389, 0.8974, 0.1267], ["Se", "2i", 0.3244, 0.5832, 0.8806], ["Se", "2i", 0.4194, 0.7101, 0.6007], ["Se", "2i", 0.4062, 0.2553, 0.6539]], "relaxed_in": "r²SCAN+rVV10", "starting_structure": "a calculated one from the Materials Cloud three-dimensional crystals database, as copied in the data set Massive Atomic Diversity"}, "values": {"band_gap_eV": 2.83, "gap_type": "direct", "valence_top_at": "Γ", "conduction_bottom_at": "Γ", "least_direct_gap_eV": 2.83, "band_gap_with_spin_orbit_eV": 2.81}, "ground_state": {"method": "r²SCAN+rVV10", "program": "dft", "energy_above_hull_meV_per_atom": 0, "band_gap_eV": 2.19, "magnetic_order": "none"}, "notes_on_the_results": {"notes": ["The gap with spin–orbit coupling is HSE06's, less the 0.02 eV that the coupling takes from the gap in r²SCAN on this structure."]}, "run_times": {"this_property": ["HSE06 single point with band energies (22 atoms, 18 k-points, bands at 9 k-points): 37 s on 32 vCPUs (AMD EPYC).", "r²SCAN single point (22 atoms, 18 k-points): 26 s on 4 vCPUs (AMD EPYC).", "r²SCAN single point (22 atoms, 75 k-points): 24 s on 16 vCPUs (AMD EPYC).", "r²SCAN single point with band energies, 2 runs (22 atoms, 18 k-points): 24 s (bands at 68 k-points) and 27 s (bands at 94 k-points) on 16 vCPUs (AMD EPYC).", "r²SCAN+SOC single point with band energies (22 atoms, 18 k-points, with a search for the band edges over many further k-points): 36 s on 16 vCPUs (Intel Xeon).", "Together these used 51 vCPU-minutes.", "Of these, the runs added for a study of the band edges with spin–orbit coupling (methods run: r²SCAN, r²SCAN+SOC) used 31 vCPU-minutes.", "A calculation may also rest on runs that weren't added for it."]}}